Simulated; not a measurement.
{"formula": "ZnCN2", "space_group": "I-42d", "property": "point defect", "of": {"defect": "Er on Zn's site"}, "method": {"name": "HSE06 supercell at one k-point, with the atoms relaxed from where r²SCAN left them after a search in PBEsol, and corrected for its size, with r²SCAN's changes of energy in a larger supercell of 160 atoms, with the 4f electrons of Er held in the core, as many as Er³⁺ has", "program": "VASP 6.6.1, with our DFT code for the band gap and the permittivities, and pydefect 0.10.1 for the correction", "known_error": "This sort of defect wasn't checked systematically, but donors' levels deeper than 0.1 eV were 0.3 eV from measured ones on average, and anion vacancies' 0.5 eV; any level at which the 4f shell of Er gains or loses an electron is missing, and so is any charge that needs one; those tests had no larger supercell and no relaxation in the hybrid."}, "notes": ["Charges from +1 to −1 were calculated, in a supercell of 64 atoms whose images lie 10.3 Å apart. There, at one mean-value k-point, away from Γ, VASP relaxed eleven defect structures with PBEsol, and then, with r²SCAN, the best at each charge that the defect held. A relaxation stops, often at its first step in the second functional, once it is predicted to gain under 4 meV more in the first or 8 meV in the second, and that gain is counted. One that runs out of steps may have up to 50 meV left. The size correction (after Kumagai and Oba) uses a static permittivity of 5.7 to 8.7 by axis.", "The remaining notes are on the crystal's structure and ground state.", "The gap in r²SCAN is typically 20 to 30% too narrow, by our tests."], "caution": "Some of these results are doubtful; see the notes after them.", "structure": {"cell": {"a": 8.786, "c": 5.411}, "sites": [["Zn", "8d", 0.0464, 0.25, 0.125], ["C", "8d", 0.5685, 0.25, 0.125], ["N", "16e", 0.0723, 0.6912, 0.4202]], "relaxed_in": "r²SCAN", "starting_structure": "a measured one from the Crystallography Open Database"}, "values": {"stable_charges": null, "transition_levels": null}, "ground_state": {"method": "r²SCAN", "program": "our DFT code", "energy_above_hull_meV_per_atom": 0, "magnetic_order": "none"}, "notes_on_the_results": {"notes": ["VASP then relaxed the perfect cell and three of the defect's structures in HSE06, on the same lattice. The perfect cell's atoms moved by up to 0.01 Å, which gained 0.06 eV, and the defect's structures were given the same moves beforehand. The valence-band top is the perfect cell's highest level, moved by r²SCAN's step from its k-point to the true top. The gap of 4.92 eV is HSE06's by our DFT code on r²SCAN's structure, plus the 0.02 eV by which relaxing widened it at the cell's k-point.", "With r²SCAN, VASP also relaxed the states that are stable or nearly so in a larger supercell, of 160 atoms whose images lie 13.6 Å apart, and corrected them likewise. That changed their energies by +0.03 eV at +1, −0.06 eV at 0 and −0.05 eV at −1. HSE06 wasn't run in that cell, and its energies at those charges are given the same changes.", "Its levels in HSE06 aren't settled, since not every run finished soundly.", "Counting from the valence-band top, the study from r²SCAN's energies, in HSE06's gap of 4.90 eV on r²SCAN's structure, has (+1/−1) at 3.54 eV.", "These further numbers aren't settled. HSE06 has only a state at a charge of +1, and so no level.", "The remaining notes are on the crystal's structure and ground state.", "Learned potentials relaxed some other structures of this formula and put them higher, and DFT didn't calculate them, so one may still be lower."]}, "run_times": {"this_property": ["Our DFT code, r²SCAN single point (16 atoms, 45 k-points): 4 s on 4 vCPUs (AMD EPYC).", "Our DFT code, HSE06 single point with band energies (16 atoms, 45 k-points, bands at 4 k-points): 52 s on 16 vCPUs (AMD EPYC).", "Our DFT code, r²SCAN single point with band energies (16 atoms, 6×6×6 k-mesh, bands at 4 k-points): 13 s on 4 vCPUs (AMD EPYC).", "Our DFT code, r²SCAN DFPT Γ-point phonons, permittivity and Born charges with their ground state (16 atoms, 45 k-points, further k-points of its own for the field's response): 22 s on 16 vCPUs (AMD EPYC).", "pydefect, finite-size charge corrections, 13 runs: 2 to 3 s each on 4 vCPUs, summing to 31 s.", "Its runs, timed or not, include those on the perfect crystal, and the semilocal search for the defect's structures."]}}